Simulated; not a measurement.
{"formula": "Li4TeO5", "space_group": "P-1", "property": "large polarons", "method": {"name": "r²SCAN, by Fröhlich's model and Feynman's solution of it, from the band masses, the Born charges and the vibrations at Γ", "program": "dft", "known_error": "In our tests on six simple semiconductors and halides, the electrons' coupling lay within 20% of the value that follows from measurements in five (listed by Devreese, arXiv:cond-mat/0004497) and was half of it in CuCl (whose measured phonon we took from memory), and holes, edges of d or f bands and compounds of Pb, Bi or Po weren't tested."}, "notes": ["Spin–orbit coupling is left out. Where an edge is made of the levels of Te, other than s levels, it can change that carrier's mass severalfold, and the other values change with the mass.", "Masses are in electron masses, at the polar phonons' energy from each band edge, and α is the Fröhlich coupling. The model leaves out short-range forces, which can trap a carrier whatever its α.", "Here k is in the reciprocal vectors of the cell that is given.", "The remaining notes are on the crystal's structure and ground state.", "The gap in r²SCAN is typically 20 to 30% too narrow, by our tests."], "values": {"electron_frohlich_coupling": 3.1, "electron_polaron_binding_meV": 217, "electron_polaron_mass_m_e": 1.4, "hole_frohlich_coupling": 6.91, "hole_polaron_binding_meV": null, "hole_polaron_mass_m_e": null, "mean_longitudinal_polar_phonon_meV": 67}, "structure": {"cell": {"a": 5.1, "b": 5.162, "c": 7.749, "alpha": 107.7, "beta": 101.99, "gamma": 101.72}, "sites": [["Li", "1a", 0, 0, 0], ["Li", "1f", 0.5, 0, 0.5], ["Li", "2i", 0.0739, 0.196, 0.6813], ["Li", "2i", 0.2043, 0.3861, 0.3961], ["Li", "2i", 0.271, 0.6058, 0.1127], ["Te", "2i", 0.3911, 0.7893, 0.788], ["O", "2i", 0.0755, 0.6101, 0.847], ["O", "2i", 0.1636, 0.817, 0.5725], ["O", "2i", 0.2812, 0.0097, 0.2494], ["O", "2i", 0.3677, 0.1688, 0.9561], ["O", "2i", 0.449, 0.4384, 0.6694]], "relaxed_in": "r²SCAN", "starting_structure": "a measured one from the Crystallography Open Database"}, "ground_state": {"method": "r²SCAN", "program": "dft", "energy_above_hull_meV_per_atom": 0, "magnetic_order": "none"}, "notes_on_the_results": {"notes": ["ε∞ is 3.20 and ε₀ is 16.9, and 1/ε∞ − 1/ε₀, as a mean over directions, is 0.249. The longitudinal polar modes that screen most lie between 32 and 98 meV. One mean stands for them only roughly.", "Electrons, at Γ: the conductivity mass is 0.72, and α uses ⟨√m⟩² = 0.70. Summed over the polar modes, α is 3.10, and with a mean phonon of 67 meV the length √(ħ/2mω) is 9.0 Å. The polaron is bound by 217 meV, and its mass is 1.4.", "Holes, at a point near k = (0.3, 0.21, −0.08): the conductivity mass is 3.9, and α uses ⟨√m⟩² = 3.4. Summed over the polar modes, α is 6.91, and with a mean phonon of 66 meV the length √(ħ/2mω) is 4.1 Å. The polaron is bound by 529 meV, and its mass is 71. With the band's anisotropy, the coupling adds to the polaron's mass, to first order, as α = 8.07 would in a round band. By direction and band, the masses run from about 1.6 to 12 or more, so one mass stands for them only roughly. The polaron's binding and mass count as no value, since so strongly coupled a carrier may well trap itself and hop, which a large polaron's model doesn't describe. Many carriers would lie further from the edge than the band was followed, so the conductivity mass and the polaron's mass are rough.", "Each band within 0.12 eV of an edge is calculated out to 0.4 Å⁻¹ from it, and interpolated smoothly between the calculated directions. The conductivity mass is from the carriers' mean squared speed in those bands, by Boltzmann's weights. Their kT is set to two fifths of the phonons' energy, so that a parabolic band's current would be carried at that energy.", "For the coupling and the range of masses, a band is taken as a parabola in each direction, which understates α and the polaron's mass where it flattens further out. Where it doesn't reach the phonons' energy, the parabola is fitted where it comes nearest to that, and is rough. In the coupling, a split-off band counts by its Boltzmann factor at 300 K, or is left out if it's over 0.04 eV away and flat in some direction. A polaron's mass is the conductivity mass times the factor that Feynman's whole solution gives for the ellipsoid that best fits its band."]}, "run_times": {"this_property": ["r²SCAN DFPT Γ-point phonons, permittivity and Born charges with their ground state (20 atoms, 60 k-points, further k-points of its own for the field's response): 63 s on 16 vCPUs (Intel Xeon).", "r²SCAN single point with band energies, 2 runs (20 atoms, 60 k-points): 12 s (bands at 189 k-points) and 43 s (bands at 392 k-points) on 16 vCPUs (Intel Xeon).", "Together these used 31 vCPU-minutes."]}}